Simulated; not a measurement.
{"formula": "NiPd6Cu5", "space_group": "Cmmm", "property": "Bader charges", "method": {"name": "r²SCAN, with Bader's analysis of the density", "program": "our DFT code", "known_error": "In our tests on over 100 crystals, our DFT code's and VASP's mean charges of an element differed by 0.01 e in the median, and by about 0.3 e at most, in perchlorates, where our DFT code's match a calculation with all the electrons."}, "notes": ["A Bader charge is not an oxidation state: in a salt it's usually smaller, and in an alloy it also counts how the atoms share the space.", "Our own script averages the atoms' charges, and gives any maximum of the density on a bond between two like atoms of a non-metal or metalloid to those atoms.", "Electrons between the atoms, as in an electride, count as an atom's unless the density has a maximum there.", "The remaining notes are on the crystal's structure and ground state.", "r²SCAN can give a metal moments that are too large, or that the real one lacks, and can choose the wrong order."], "structure": {"cell": {"a": 4.235, "b": 12.669, "c": 5.919}, "sites": [["Ni", "2a", 0, 0, 0], ["Pd", "4l", 0, 0.5, 0.2494], ["Pd", "8n", 0, 0.1654, 0.249], ["Cu", "2d", 0, 0, 0.5], ["Cu", "4i", 0, 0.3324, 0], ["Cu", "4j", 0, 0.3328, 0.5]], "relaxed_in": "r²SCAN", "starting_structure": "a calculated one from the Alexandria database"}, "values": {"mean_charges_e": {"Ni": 0.42, "Pd": -0.28, "Cu": 0.25}, "mean_basin_volumes_Å3": {"Ni": 10.7, "Pd": 15.6, "Cu": 10.9}}, "ground_state": {"method": "r²SCAN", "program": "our DFT code", "energy_above_hull_meV_per_atom": 5, "magnetic_order": "ferromagnetic"}, "run_times": {"this_property": ["Our DFT code, r²SCAN single point with Bader charges (12 atoms, 576 k-points, spin-polarised): 45 s on 16 vCPUs (Intel Xeon)."]}}